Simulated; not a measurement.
{"formula": "PrHBrCl", "space_group": "R3m", "property": "relaxed structure and formation energy", "method": {"name": "r²SCAN+rVV10", "program": "our DFT code", "known_error": "On layered crystals in our tests, it missed measured formation enthalpies by 0.08 eV per atom and volumes by 1.9% on average. Its competing phases and elements may have used any of our builds. Put on one zero, their energies agreed within 0.13 meV per atom in nine of ten, but about one magnetic run in fifty ended in another state."}, "notes": ["A learned potential took the relaxation's first steps, and DFT finished it. No distortion of lower symmetry was looked for, except any that an order of spins or orbitals brings, so the crystal may be unstable against one.", "The hull is built from a list of measured and predicted phases of these elements, in the same method. Most of those were relaxed by a learned potential and then loosely by DFT, which in a few left the potential's cell as it was.", "The formation energy leaves out zero-point energy, which matters with so much hydrogen.", "Our list of phases has no other structure of this formula, so none was compared.", "Pr is calculated as trivalent, with its 4f electrons held in the core, so their moment and levels are left out. Its PAW file is pslibrary's, regenerated with an added f projector that was set by agreement with VASP.", "Holding 4f in the core leaves false steps in formation energy from one lanthanide to the next. The energy above the hull mostly cancels these steps. A frozen 4f shell overstates the lanthanides' contraction. In our r²SCAN tests against measured cells, insulators' volumes were typically 2% too large with Pr or Nd and 1 to 2% too small with Dy to Tm, against 0.5% too large with Y, La or Lu.", "The gap in r²SCAN+rVV10 is usually too narrow, but the 4f levels that are left out, above all Pr's and Tb's, can really lie inside a wide gap, and make the real one narrower still."], "values": {"formation_energy_eV_per_atom": -1.926, "energy_above_hull_meV_per_atom": 1, "band_gap_eV": 4.34, "gap_is_direct": true, "least_direct_gap_eV": 4.34, "density_g_per_cm3": 4.6, "volume_Å3_per_atom": 23.23, "magnetic_order_without_4f_moments": "none", "dimensions_of_bonding": 2, "is_polar": true, "nearest_neighbours_Å": {"Pr–H": 2.3, "Pr–Cl": 2.9, "H–Br": 3.02}, "neighbours": {"Pr": "3 H at 2.30 Å, 3 Cl at 2.90 Å and 3 Br at 3.03 Å", "H": "3 Pr at 2.30 Å", "Br": "3 H at 3.02 Å and 3 Pr at 3.03 Å", "Cl": "3 Pr at 2.90 Å"}, "shortest_distances_of_other_pairs_Å": {"Pr–Pr": 3.99}, "lowest_mixture_of_other_formulas": [{"formula": "PrHBr2", "space_group": "P6_3/mmc", "share_of_atoms": 0.5, "formation_energy_eV_per_atom": -1.762, "structure_is_by_analogy": true}, {"formula": "PrHCl2", "space_group": "P6_3/mmc", "share_of_atoms": 0.5, "formation_energy_eV_per_atom": -2.092, "structure_is_from": "OQMD"}], "energy_above_that_mixture_meV_per_atom": 1}, "structure": {"cell": {"a": 3.988, "c": 20.241}, "sites": [["Pr", "3a", 0, 0, 0], ["H", "3a", 0, 0, 0.3343], ["Br", "3a", 0, 0, 0.7643], ["Cl", "3a", 0, 0, 0.5795]], "relaxed_in": "r²SCAN+rVV10", "before_relaxation": {"source": "a calculated one from the Alexandria database", "space_group": "R3m", "cell": {"a": 4.014, "c": 22.017}, "sites": [["Pr", "3a", 0, 0, 0], ["H", "3a", 0, 0, 0.3344], ["Br", "3a", 0, 0, 0.7566], ["Cl", "3a", 0, 0, 0.5866]]}}, "notes_on_the_results": {"notes": ["Through its 3 H, 3 Br and 3 Cl, Pr shares faces with 6 Pr.", "The strongest bonds, judged by their lengths, form layers, and the shortest contact between those is Br–Cl at 3.79 Å.", "The formation energy is relative to double hcp Pr, H₂ molecules, solid Br₂ and Cl₂ molecules.", "No moments survive from a start with parallel spins.", "The band gap is direct, at the zone-boundary point k = (0, 0, 1.5). Here k is in the reciprocal axes of the conventional cell."]}, "run_times": {"relaxation_and_ground_state": ["The learned potential PET-OMat, first guess at the structure, which DFT may not use (4 atoms): 11 s on 4 vCPUs (AMD EPYC).", "Our DFT code, r²SCAN+rVV10 single point (4 atoms, 100 k-points, spin-polarised): 7 s on 4 vCPUs (Intel Xeon).", "Our DFT code, r²SCAN+rVV10 relaxation, 3 runs (4 atoms): from 8 s (108 k-points, 2 steps) to 11 s (500 k-points, 2 steps) on 4 vCPUs (Intel Xeon), summing to 30 s.", "Our DFT code, r²SCAN+rVV10 single point with band energies, 2 runs (4 atoms, 108 k-points): 5 s (bands at 3 k-points) and 8 s (bands at 81 k-points) on 4 vCPUs (Intel Xeon).", "Together these used 4.1 vCPU-minutes."]}}